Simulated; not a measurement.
{"formula": "HfZrCu3", "space_group": "Cmcm", "property": "magnetic ground state among collinear orders", "method": {"name": "r²SCAN", "program": "dft", "known_error": "On metals with no moment on V to Ni or in an f shell in our tests, it told rightly whether a magnet has a net moment or is an antiferromagnet in 4 of 7, gave moments to 7 of 18 that have no magnetic order, and made weak magnets' moments several times too large. Its competing phases and elements may have used any of our builds. Put on one zero, their energies agreed within 0.13 meV per atom in nine of ten, but about one magnetic run in fifty ended in another state."}, "notes": ["The moments are spins alone, and a site's is that within a sphere whose radius is about 0.4 of its atom's shortest bond.", "The values with spin–orbit coupling rest on a further run, with no atom moved and the spins started along c. All the others leave it out.", "The polarisation is averaged over about 0.1 eV."], "caution": "Some of these results are doubtful; see the notes after them.", "values": {"magnetic_order": "ferromagnetic", "kind_of_order_is_decided_in_this_method": false, "net_moment_μB_per_formula_unit": 0.28, "magnetisation_T": 0.041, "site_moments_μB": {"Hf": 0.12}, "spin_polarisation_at_fermi_level_percent": 7, "with_spin_orbit": {"net_spin_moment_μB_per_formula_unit": 0.24}, "without_it_on_the_same_k_points": {"net_spin_moment_μB_per_formula_unit": 0.24}, "list_of_orders": [{"order": "parallel spins", "energy_meV_per_magnetic_atom": 0}, {"order": "no moments", "energy_meV_per_magnetic_atom": 4.8}]}, "structure": {"cell": {"a": 3.02, "b": 25.102, "c": 4.195}, "sites": [["Hf", "4c", 0, 0.2104, 0.25], ["Zr", "4c", 0, 0.9267, 0.25], ["Cu", "4c", 0, 0.3257, 0.25], ["Cu", "4c", 0, 0.524, 0.25], ["Cu", "4c", 0, 0.6203, 0.25]], "relaxed_in": "r²SCAN", "starting_structure": "a calculated one from the Alexandria database"}, "ground_state": {"method": "r²SCAN", "program": "dft", "energy_above_hull_meV_per_atom": 61}, "notes_on_the_results": {"notes": ["By their coarse meshes of k-points, the list's energies can be several meV off.", "The magnetic order is undecided, since the lowest states are too close to rank with confidence. The values are for one of them. DFT often gives a metal weak moments that the real one lacks, so this one's may not be real.", "No state is clearly lower than this one, of those found from seven collinear starts. The list's distances and energies, per Hf, are from rougher runs with fewer k-points, on the structure relaxed from parallel spins. With the full k-points, and relaxed only where that promised a gain, the best other state lies 2.9 meV per Hf higher. One rougher run, whose opposed spins are slight within the atomic spheres, ended 0.6 meV per Hf above parallel spins, and isn't counted among the other states."]}}